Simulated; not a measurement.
{"series": "CCHCHCHC* → CCHCHCC* + H* on CoAl(110)", "what_changes": "the layer that covers the face", "about": "These values are gathered from the members' own records, and the series may have further members that aren't given here. A pair of members is compared in the methods that have both. The methods disagree on it if two put it in opposite orders, each by more than any stated margin, and it's otherwise too close to tell if one is within that margin. Signs are counted likewise. A percentage is null where the mean size is within the margin. Agreement between methods doesn't show that they're right.", "quantities": [{"quantity": "the top above the reactants, in eV", "methods_and_checks": ["Plane-wave PAW DFT. rev-vdW-DF2 made the structures and vibrations, from starts that learned potentials proposed, and r²SCAN+rVV10, optB88-vdW and RPBE are single points on those structures. optB88-vdW is close kin to rev-vdW-DF2, so their agreement shows little. RPBE has no dispersion, so it binds large fragments too weakly, to the slab and to each other. A star marks what is adsorbed. Energies are electronic, with no zero-point energy unless they say so. PET-MAD ran with D3 dispersion. A covered cell keeps its whole layer, and no barrier to getting through that is counted. Against 15 barriers of small molecules on Ru, Rh, Ir and NiAl, derived from measurements (three are those of functionals that match molecular beams, one of them RPBE), the mean absolute error was 0.41 eV (46% of the mean size) in rev-vdW-DF2, 0.50 (55%) in r²SCAN+rVV10, 0.35 (39%) in optB88-vdW and 0.16 (18%) in RPBE. On average rev-vdW-DF2 put the 7 from the gas 0.56 eV (77%) too low, the 5 splittings on the surface 0.29 eV (31%) too low and the 3 recombinations 0.28 eV (22%) too high. In rev-vdW-DF2, 29 differences between them of over 0.2 eV (0.87 on average) were 58% off, and 86% had the right sign. So rev-vdW-DF2 missed our pass mark (0.2 eV and 25%, with differences under 50% off and 85% right in sign). RPBE met it. Trends between faces are barely tested. No measured case had a halogen, a precursor or a large ligand, or was on Mo or a silicide. That check is of clean faces. Among spectators only two values were checked, water's binding among O on Ru and CO's barrier to burning among O on Rh (with 0.44 of a layer, against the measured 0.5), and the mean absolute error was 0.18 eV (20% of the mean size) in rev-vdW-DF2, 0.33 (37%) in r²SCAN+rVV10, 0.18 (21%) in optB88-vdW and 0.27 (30%) in RPBE. These are too few for a pass."], "members": [{"member": "none", "rev-vdW-DF2": 1.83, "r²SCAN+rVV10": 1.78, "optB88-vdW": 1.93, "RPBE": 2.08}, {"member": "Al*, 12 in the cell, or 13.2 a nm²", "note": "Its own record lists doubts.", "rev-vdW-DF2": 1.38, "r²SCAN+rVV10": 1.41, "optB88-vdW": 1.38, "RPBE": 1.57}], "agreement": {"margin": 0.05, "all methods but RPBE": {"on_each_member's_sign": {"agree": 2, "disagree": 0}, "on_each_pair's_order": {"agree": 1, "disagree": 0}}, "all methods": {"on_each_member's_sign": {"agree": 2, "disagree": 0}, "on_each_pair's_order": {"agree": 1, "disagree": 0}}, "r²SCAN+rVV10 against rev-vdW-DF2": {"on_each_member's_sign": {"agree": 2, "disagree": 0}, "on_each_pair's_order": {"agree": 1, "disagree": 0}, "mean_difference": -0.01, "mean_absolute_difference_as_percent_of_the_mean_size": 2.5, "mean_absolute_difference_in_changes_between_members_as_percent_of_their_mean_size": 17.8}, "optB88-vdW against rev-vdW-DF2": {"on_each_member's_sign": {"agree": 2, "disagree": 0}, "on_each_pair's_order": {"agree": 1, "disagree": 0}, "mean_difference": 0.05, "mean_absolute_difference_as_percent_of_the_mean_size": 3.1, "mean_absolute_difference_in_changes_between_members_as_percent_of_their_mean_size": 22.2}, "RPBE against rev-vdW-DF2": {"on_each_member's_sign": {"agree": 2, "disagree": 0}, "on_each_pair's_order": {"agree": 1, "disagree": 0}, "mean_difference": 0.22, "mean_absolute_difference_as_percent_of_the_mean_size": 13.7, "mean_absolute_difference_in_changes_between_members_as_percent_of_their_mean_size": 13.3}}}]}